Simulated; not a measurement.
{"formula": "Mg14CoAlO16", "space_group": "P4/mmm", "property": "refractive index and optical absorption", "method": {"name": "r²SCAN+U by independent particles, moved to HSE06's gap, without excitons, local fields, phonons or spin–orbit coupling", "program": "dft", "known_error": "We have no test on magnets, and in our tests on 54 other crystals with direct gaps over 1.2 eV, it missed the refractive index measured below the gap by 3% on average."}, "notes": ["In a magnet one shift for all transitions is crude, and those within an ion's own shell, which colour many such crystals, are missing.", "The onsets share the error of HSE06's gap. In our tests on 44 magnetic insulators of 3d metals, HSE06 missed the measured gap, mostly an edge of absorption, by 0.7 eV on average, and was usually too wide.", "The remaining notes are on the crystal's structure and ground state.", "In our tests on oxides, the gap in r²SCAN with a U missed measured ones by 0.5 eV on average, and was about as often too wide as too narrow.", "r²SCAN+U can choose the wrong magnetic order, or give one to a crystal that really has none."], "caution": "The crystal's structure or ground state is in some doubt; see the notes after the results.", "structure": {"cell": {"a": 8.41, "c": 4.195}, "sites": [["Mg", "2e", 0, 0.5, 0.5], ["Mg", "4k", 0.2445, 0.2445, 0.5], ["Mg", "4l", 0.2441, 0, 0], ["Mg", "4n", 0.2478, 0.5, 0], ["Co", "1b", 0, 0, 0.5], ["Al", "1d", 0.5, 0.5, 0.5], ["O", "1a", 0, 0, 0], ["O", "1c", 0.5, 0.5, 0], ["O", "2f", 0, 0.5, 0], ["O", "4j", 0.2511, 0.2511, 0], ["O", "4m", 0.267, 0, 0.5], ["O", "4o", 0.2711, 0.5, 0.5]], "relaxed_in": "r²SCAN+U (U = 2.3 eV on Co)", "starting_structure": "a calculated one from the Materials Project"}, "values": {"refractive_index_at_long_wavelengths": 1.75, "electronic_permittivity": 3.07, "refractive_index_at_589_nm": 1.77, "refractive_index_at_589_nm_by_polarisation": {"across c": 1.77, "along c": 1.78}, "birefringence_at_long_wavelengths": 0.005, "birefringence_at_589_nm": 0.006, "abbe_number": null, "onset_of_direct_absorption_at_1_per_μm_eV": 5.05, "onset_above_band_gap_eV": 3.17, "onset_of_direct_absorption_at_10_per_μm_eV": 6.16, "direct_absorption_at_589_nm_per_μm": 0, "efficiency_of_an_ideal_solar_cell_0.5_μm_thick_by_direct_absorption_percent": 0.6}, "ground_state": {"method": "r²SCAN+U", "program": "dft", "energy_above_hull_meV_per_atom": 75, "magnetic_order": "antiferromagnetic"}, "notes_on_the_results": {"notes": ["Every transition is moved up by 0.41 eV, which makes the least direct gap 1.90 eV, as in HSE06. The band gap in HSE06 is 1.88 eV, and without phonons nothing is absorbed between the two. The calculated cell, of 64 atoms, is nearly 32 copies of a smaller one, whose bands it folds together, so the least direct gap here may be an indirect gap of that smaller cell.", "The transition across r²SCAN+U's least direct gap is forbidden or nearly so: its Kane energy 2|p|²/m is under 0.01 eV. No transition at that point up to 3.0 eV higher has a mean Kane energy of 1 eV.", "Direct absorption that is under 1 per μm, but can still matter in a thick piece, begins at the least direct gap of 1.90 eV.", "Some polarisation reaches 1 per μm at 4.98 eV, and at 5.07 eV all of them do, a spread of 0.09 eV. By axis, it is first reached at 5.07 eV across c and 4.98 eV along c.", "The mean index rises by 0.0159 from 656 to 486 nm, for an Abbe number of 48.6, which doesn't count, since the crystal absorbs at or near those wavelengths.", "Sunlight (AM1.5G) offers 17.4 mA/cm² above the band gap of 1.88 eV, of which a film 500 nm thick on a mirror, with no reflection at its front, absorbs 0.4. With only the radiative loss of a perfect absorber with that gap, a film's efficiency would be 0.6%.", "The remaining notes are on the crystal's structure and ground state.", "The lowest calculated mixture of competing phases rests on the fitted energy of Co, with which that metal's compounds are usually off by 0.1 eV for each of its atoms, and seldom by over 0.3. Alloys and other metal-rich compounds of Co are left out in r²SCAN+U, and one of them might lower the mixture."]}, "run_times": {"this_property": ["HSE06 single point with band energies (64 atoms, 2×2×2 k-mesh, bands at 1 k-point, spin-polarised): 41 s on 32 vCPUs (Intel Xeon).", "PBEsol+U single point (64 atoms, 2×2×2 k-mesh, spin-polarised): 23 s on 4 vCPUs (Intel Xeon).", "HSE06 single point (64 atoms, 2×2×2 k-mesh, spin-polarised): 68 s on 16 vCPUs (Intel Xeon).", "r²SCAN+U single point with independent-particle optics (64 atoms, 96 k-points, 48-point k-mesh for the optics, 414 bands, k·p interpolation between the k-points, spin-polarised): 5.1 min on 16 vCPUs (Intel Xeon).", "r²SCAN+U single point with independent-particle optics (64 atoms, 96 k-points, 1 k-point for the optics, 86 empty bands, spin-polarised): 1.9 min on 16 vCPUs (Intel Xeon).", "Together these used 2.5 vCPU-hours."]}}